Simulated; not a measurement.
{"formula": "Ba2Pd6CuGe", "space_group": "C2/m", "property": "electric field gradients and quadrupole couplings", "method": {"name": "r²SCAN", "program": "our DFT code", "known_error": "In our tests on 74 crystals, 83 quadrupole couplings of various elements lay typically 10% from the measured ones, and within 25% four times in five, though small ones can be far off."}, "notes": ["The gradients are for atoms at rest. Vzz is the tensor's principal value of largest size. A coupling is the size of eQVzz/h, for the isotope's tabulated quadrupole moment Q (Stone, IAEA, INDC(NDS)-0833, 2021). A site's number counts its element's sites in the structure's order."], "caution": "Some of these results are doubtful; see the notes after them.", "structure": {"cell": {"a": 12.174, "b": 5.615, "c": 8.298, "beta": 131.16}, "sites": [["Ba", "4i", 0.2608, 0, 0.8077], ["Pd", "4i", 0.2493, 0, 0.3853], ["Pd", "8j", 0.0184, 0.2453, 0.2775], ["Cu", "2a", 0, 0, 0], ["Ge", "2d", 0, 0.5, 0.5]], "relaxed_in": "r²SCAN", "starting_structure": "a calculated one from the Alexandria database"}, "values": {"sites": {"Ba": {"Vzz_1e21_V_per_m2": 1.57, "asymmetry": 0.75, "isotope": "137Ba", "quadrupole_coupling_size_MHz": 8.95, "highest_NQR_line_MHz": 4.87}, "Pd1": {"Vzz_1e21_V_per_m2": -8.97, "asymmetry": 0.5, "isotope": "105Pd", "quadrupole_coupling_size_MHz": 143, "highest_NQR_line_MHz": 41.1}, "Pd2": {"Vzz_1e21_V_per_m2": -10.6, "asymmetry": 0.3, "isotope": "105Pd", "quadrupole_coupling_size_MHz": 169, "highest_NQR_line_MHz": 49.8}, "Cu": {"Vzz_1e21_V_per_m2": -5.09, "asymmetry": 0.18, "Vzz_axis": "at 38° to its shortest bond (to Pd)", "isotope": "63Cu", "quadrupole_coupling_size_MHz": 27.1, "highest_NQR_line_MHz": 13.6}, "Ge": {"Vzz_1e21_V_per_m2": -12.9, "asymmetry": 0.09, "isotope": "73Ge", "quadrupole_coupling_size_MHz": 61.0, "highest_NQR_line_MHz": 10.2}}}, "ground_state": {"method": "r²SCAN", "program": "our DFT code", "energy_above_hull_meV_per_atom": 61, "magnetic_order": "none"}, "notes_on_the_results": {"notes": ["By Löwdin's projections, Cu's d orbitals hold 9.76 electrons, and dxy + dx²−y² − (dxz + dyz)/2 − dz² is +0.05, with z along the axis of Vzz. These counts move charge from anions to cations, so they compare only between sites with like neighbours, and to about 0.03 electron. A positive imbalance makes Vzz more positive, but uneven p orbitals, which aren't counted, often outweigh it.", "The gradient at Pd1 and Pd2 is what is left of large parts that cancel. In our repeats of gradients over 0.3 × 10²¹ V/m² that passed our other checks, our DFT code's and VASP's sizes differed by over a quarter at 3 of 36 sites of Pd and 12 of 55 of Pt.", "At Ba, Pd1, Pd2 and Ge, a coarser mesh of k-points may change the gradient by up to a quarter, or by 0.04 × 10²¹ V/m² where it is small."]}, "run_times": {"this_property": ["Our DFT code, r²SCAN single point with electric field gradients, 2 runs (10 atoms): 18 s (900 k-points) and 71 s (2,025 k-points) on 16 vCPUs (AMD EPYC).", "Our DFT code, r²SCAN single point (10 atoms, 486 k-points): 27 s on 16 vCPUs (Intel Xeon).", "Together these used 31 vCPU-minutes."]}}